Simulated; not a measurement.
{"formula": "ZnMoTeO6", "space_group": "P2_12_12", "property": "point defect", "of": {"defect": "Mo vacancy"}, "method": {"name": "r²SCAN+rVV10 supercell at one k-point, searched from several starting structures in PBEsol, corrected for its size, and set against HSE06's band edges", "program": "VASP 6.6.1, with our DFT code for the band edges and the permittivity, our DFT code for the search for higher spins, and pydefect 0.10.1 for the correction", "known_error": "This sort of defect wasn't checked systematically, but donors' levels deeper than 0.1 eV were 0.4 eV from measured ones on average, and anion vacancies' 0.6 eV; formation energies were 0.5 eV off for Schottky and Frenkel pairs, nearly all in halides, and a like calculation of neutral oxygen vacancies was 0.8 eV off."}, "notes": ["Charges from +2 to −6 were calculated, in a supercell of 72 atoms whose images lie 10.3 Å apart. There, at one mean-value k-point, away from Γ, VASP relaxed 66 defect structures with PBEsol, and then, with r²SCAN+rVV10, the best at each charge that the defect held. A relaxation stops, often at its first step in the second functional, once it is predicted to gain under 4 meV more in the first or 8 meV in the second, and that gain is counted. One that runs out of steps may have up to 50 meV left. The size correction (after Kumagai and Oba) uses a static permittivity of 7 to 23 by axis.", "The remaining notes are on the crystal's structure and ground state.", "In a wide-gap oxide of Ti, V, Nb, Ta, Mo or W, the gap in r²SCAN+rVV10 is typically 0 to 15% below the measured edge of absorption, by our tests."], "structure": {"cell": {"a": 5.019, "b": 5.241, "c": 8.812}, "sites": [["Zn", "2a", 0, 0, 0.0237], ["Mo", "2b", 0, 0.5, 0.6892], ["Te", "2b", 0, 0.5, 0.2478], ["O", "4c", 0.1523, 0.2845, 0.5721], ["O", "4c", 0.2238, 0.6745, 0.1072], ["O", "4c", 0.2367, 0.1772, 0.2068]], "relaxed_in": "r²SCAN+rVV10", "starting_structure": "a measured one from the Crystallography Open Database"}, "values": {"host_band_gap_eV": 4.13, "stable_charges": [2, 1, 0, -2, -6], "transition_levels": [{"charges": "+2/+1", "above_valence_band_eV": 1.3, "below_conduction_band_eV": 2.83}, {"charges": "+1/0", "above_valence_band_eV": 1.48, "below_conduction_band_eV": 2.65}, {"charges": "0/-2", "above_valence_band_eV": 1.57, "below_conduction_band_eV": 2.56}, {"charges": "-2/-6", "above_valence_band_eV": null, "below_conduction_band_eV": null}], "formation_energy_with_fermi_level_at_valence_band_top_eV": {"+2": 2.65, "+1": 3.95, "0": 5.43, "-1": 7.11, "-2": 8.56, "-6": null}, "formation_energy_with_fermi_level_in_mid_gap_eV": 4.43, "growth_for_these_energies": {"favours_the_defect": "most", "chemical_potentials_from_elements_at_0_K_eV": {"Mo": -5.29}, "in_equilibrium_with": ["the phases into which the crystal would decompose, in its place", "O₂ gas at 1000 K and 1 bar", "solid TeO₂ from the Materials Project", "solid ZnMoO₄ from the Materials Project", "solid Zn₂Te₃O₈ from the Materials Project"]}, "opposite_growth": {"chemical_potentials_from_elements_at_0_K_eV": {"Mo": -3.38}, "in_equilibrium_with": ["the phases into which the crystal would decompose, in its place", "elemental Te", "solid TeO₂ from the Materials Project", "solid MoTe₂O₇ from the Materials Project"], "adds_to_formation_energy_eV": 1.91}, "unpaired_electrons": {"+2": 2, "+1": 1, "0": 0, "-2": 2, "-6": 0}}, "ground_state": {"method": "r²SCAN+rVV10", "program": "our DFT code", "energy_above_hull_meV_per_atom": 13, "magnetic_order": "none"}, "notes_on_the_results": {"notes": ["Aligned by the mean electrostatic potential, HSE06's valence-band top lies 0.55 eV below r²SCAN+rVV10's, and its conduction-band bottom 0.33 eV above r²SCAN+rVV10's, whose gap is 3.25 eV with the supercell's settings. These values leave out spin–orbit coupling, which narrows the ground state's gap by 0.03 eV. Unless it is said below, a deep level stays put while those edges move, so its depth changes by that edge's shift.", "The level (0/−2) takes more than one electron at once (negative U), and there the charge −1 lies 0.12 eV higher.", "At a charge of −6, its 4 nearest O (at first 1.71 to 1.86 Å away) move by up to 0.9 Å outwards. At a charge of −2, with two unpaired electrons and 98% of the atoms' spin on two O, its 4 nearest O (at first 1.71 to 1.86 Å away) move by up to 0.2 Å outwards and 0.7 Å inwards, and two O have formed a bond of 1.22 Å. At a charge of 0, one O atom nearby moves 1.4 Å, into the empty site, and then has 2 O at 1.39 to 1.49 Å, while one other O atom moves 1.4 Å towards the site, and 4 atoms have between them formed 3 O–O bonds of 1.39 to 1.49 Å. At a charge of +1, with one unpaired electron and 82% of the atoms' spin on two O, one O atom nearby moves 2.2 Å, into the empty site, and then has 1 O at 1.26 Å, while one other O atom moves 1.5 Å, and 4 atoms have between them formed 2 O–O bonds of 1.26 to 1.33 Å. At a charge of +2, with two unpaired electrons and 94% of the atoms' spin on four O, one O atom nearby moves 2.3 Å, into the empty site, and then has 1 O at 1.23 Å, while one other O atom moves 1.4 Å, and 4 atoms have between them formed 2 O–O bonds of 1.23 Å.", "These energies put the crystal 13 meV per atom above its competing phases of other formulas, which is within the functional's error, so it is taken as level with them, which narrows the chemical potentials' range or fixes them.", "Where a closed shell's last filled and first empty orbitals lay close in energy and were at least partly localised, our DFT code relaxed it in r²SCAN+rVV10 both without spin and as a triplet. For the charge of +2, where they lay 0.42 eV apart, the triplet was then relaxed in VASP too, and there it lies 0.46 eV lower than the closed shell, and so takes its place. No state with opposed spins and no net moment was sought.", "At a charge of 0 the defect can capture an electron from the conduction-band bottom, which frees 2.45 eV. Its luminescence isn't settled, since with the atoms held the charge of −1 didn't stay on the defect, so these numbers are only for information. The atoms then rearrange, by 8.3 amu^½ Å in mass-weighted distance, and give 2.56 eV to phonons, which is more than that, so it gives off no light. Of that relaxation, 0.19 eV is the correction for the cell's size, mostly for the ions' polarisation beyond it. The motion and its forces are only those within the cell. An atom moves by 1.5 Å or more, so that distance is too long if a like site lies nearer. By the forces that set off that motion, the phonons' mean energy is 13 meV, and so the Huang–Rhys factor is 194. The two states' parabolas cross 0.00 eV up, which is the classical barrier to capture without light. Any error in HSE06's gap passes into these energies. This capture is at the level (0/−1), 1.68 eV above the valence-band top and 2.45 eV below the conduction-band bottom. That isn't among the levels above, since the state at a charge of −1 misses being stable by 0.12 eV where it comes nearest. In that state, with one unpaired electron and 86% of the atoms' spin on two O, one O atom nearby moves 1.8 Å, into the empty site, and then has 2 O at 1.30 to 1.46 Å.", "At a charge of −2 and −4 at least one starting structure didn't settle, or rearranged the whole cell, and is left out. At a charge of −4 or above, the vacancy's holes can bond the anions around it in many ways. So further starting structures brought those anions together, or moved one towards the empty site. The most promising new structures, if any, were also relaxed in r²SCAN+rVV10, and count where it finds them clearly lower. A still lower one isn't ruled out. At a charge of −6 the correction for the cell's size is 3.8 eV. It takes the charge as a point, and hasn't been tested here at so high a charge, so what rests on that state is less sure than usual.", "O₂ is taken as no richer than at 1000 K and 1 bar, and all else is at 0 K. With the Fermi level near enough to the conduction-band bottom its energy is below zero, so it would form until it had pushed the Fermi level back.", "The size correction reaches 3.8 eV, so the energy at a charge of −6 is less sure. The charge +1 is stable by only 0.09 eV, which is within this method's error, so it may not be stable at all. Each charge's spin was chosen at a k-point that splits degenerate levels, and in PBEsol unless another came close there or a triplet was run as above, so a higher one may be the true one. Only the nearest neighbours are listed, so longer bonds may be left out. In such a compound of Mo, HSE06's gap may be too wide as well as too narrow, and the levels' depths err with it. The edges' error also passes into the formation energies of charged states, and of those with a shallow or localised carrier.", "At one or more charges, the potentials at the distant atoms, on which the correction for the supercell's size is aligned, disagree among themselves. So that correction is unusually uncertain there, and the values that it's likeliest to spoil aren't given."]}, "run_times": {"this_property": ["Our DFT code, r²SCAN single point, 2 runs (18 atoms): 11 s (48 k-points) and 30 s (150 k-points) on 4 vCPUs (Intel Xeon 6975P-C).", "Our DFT code, r²SCAN single point with band energies (18 atoms, 48 k-points, bands at 71 k-points): 10 s on 16 vCPUs (AMD EPYC).", "Our DFT code, r²SCAN single point with band energies, 3 runs (18 atoms): from 12 s (48 k-points, bands at 17 k-points) to 40 s (48 k-points, bands at 46 k-points) on 4 vCPUs (Intel Xeon), summing to 71 s.", "Our DFT code, HSE06 single point with band energies (18 atoms, 24 k-points, bands at 7 k-points): 1.7 min on 16 vCPUs (AMD EPYC).", "Our DFT code, r²SCAN DFPT Γ-point phonons, permittivity and Born charges with their ground state (18 atoms, 48 k-points, further k-points of its own for the field's response): 4.5 min on 4 vCPUs (Intel Xeon Platinum 8488C).", "pydefect, finite-size charge corrections, 77 runs: 2 to 3 s each on 4 vCPUs, summing to 2.9 min.", "Our DFT code, r²SCAN+rVV10 relaxation of a supercell's atoms, to compare its spins, 2 runs (71 atoms, 1 k-point): 5.5 min (8 steps) and 15 min (spin-polarised, 9 steps) on 4 vCPUs (Intel Xeon).", "Its runs, timed or not, include those on the perfect crystal, and any on an element, but not those behind its hull of competing phases."]}}